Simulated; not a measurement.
{"formula": "La3In2Ga", "space_group": "P-3m1", "property": "Bader charges", "method": {"name": "r²SCAN, with Bader's analysis of the density", "program": "our DFT code", "known_error": "In our tests on over 100 crystals, our DFT code's and VASP's mean charges of an element differed by 0.01 e in the median, and by about 0.3 e at most, in perchlorates, where our DFT code's match a calculation with all the electrons."}, "notes": ["A Bader charge is not an oxidation state: in a salt it's usually smaller, and in an alloy it also counts how the atoms share the space.", "Our own script averages the atoms' charges, and gives any maximum of the density on a bond between two like atoms of a non-metal or metalloid to those atoms.", "Electrons between the atoms, as in an electride, count as an atom's unless the density has a maximum there."], "values": {"mean_charges_e": {"La": 1.19, "In": -1.15, "Ga": -1.28}, "mean_basin_volumes_Å3": {"La": 25.9, "In": 34.1, "Ga": 31.7}}, "structure": {"cell": {"a": 5.505, "c": 6.77}, "sites": [["La", "1a", 0, 0, 0], ["La", "2d", "1/3", "2/3", 0.3498], ["In", "2d", "1/3", "2/3", 0.8454], ["Ga", "1b", 0, 0, 0.5]], "relaxed_in": "r²SCAN", "starting_structure": "a calculated one from the Alexandria database"}, "ground_state": {"method": "r²SCAN", "program": "our DFT code", "energy_above_hull_meV_per_atom": 52, "magnetic_order": "none"}, "run_times": {"this_property": ["Our DFT code, r²SCAN single point with Bader charges (6 atoms, 486 k-points): 15 s on 4 vCPUs (AMD EPYC)."]}}